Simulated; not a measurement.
{"formula": "Pt2AgSn", "space_group": "P4/mmm", "property": "electric field gradients and quadrupole couplings", "method": {"name": "r²SCAN", "program": "dft", "known_error": "These runs use's own PAW data, which differ from the ground state's."}, "notes": ["The gradients are for atoms at rest. Vzz is the tensor's principal value of largest size.", "Spin–orbit coupling is left out, which can move the gradients at and beside Pt and Sn. In our tests it moved some heavy elements' by next to nothing, and Bi's in Bi₂Se₃ by over half.", "We haven't compared a gradient at Pt with measurement, so the known error doesn't cover it."], "caution": "Some of these results are doubtful; see the notes after them.", "values": {"sites": {"Pt": {"Vzz_1e21_V_per_m2": -15.5, "asymmetry": 0.57, "Vzz_axis": "at right angles to c"}, "Ag": {"Vzz_1e21_V_per_m2": -8.88, "asymmetry": 0.0}, "Sn": {"Vzz_1e21_V_per_m2": -5.64, "asymmetry": 0.0}}}, "structure": {"cell": {"a": 4.132, "c": 3.951}, "sites": [["Pt", "2e", 0, 0.5, 0.5], ["Ag", "1a", 0, 0, 0], ["Sn", "1c", 0.5, 0.5, 0]], "relaxed_in": "r²SCAN", "starting_structure": "a calculated one from the Alexandria database"}, "ground_state": {"method": "r²SCAN", "program": "dft", "energy_above_hull_meV_per_atom": 100, "magnetic_order": "none"}, "notes_on_the_results": {"notes": ["By Löwdin's projections in the DFT code, Pt's d orbitals hold 9.14 electrons, and dxy + dx²−y² − (dxz + dyz)/2 − dz² is −0.06, with z along the axis of Vzz. These counts move charge from anions to cations, so they compare only between sites with like neighbours, and to about 0.03 electron. A positive imbalance makes Vzz more positive, but uneven p orbitals, which aren't counted, often outweigh it.", "The gradient at Pt is what is left of large parts that cancel.", "At Ag and Sn, a coarser mesh of k-points may change the gradient by up to a quarter, or by 0.04 × 10²¹ V/m² where it is small."]}, "run_times": {"this_property": ["r²SCAN single point with electric field gradients (4 atoms, 14,440 k-points): 2.4 min on 4 vCPUs (Intel Xeon).", "r²SCAN single point with electric field gradients on a coarser k-mesh as a check (4 atoms, 5,488 k-points): 33 s on 4 vCPUs (Intel Xeon).", "r²SCAN single point (4 atoms, 3,168 k-points): 38 s on 4 vCPUs (Intel Xeon).", "Together these used 14 vCPU-minutes."]}}